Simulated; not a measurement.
{"formula": "ScNi2Zn3", "space_group": "P6/mmm", "property": "relaxed structure and formation energy", "method": {"name": "r²SCAN", "program": "dft", "known_error": "On alloys and other crystals with few anions or none in our tests, it missed measured formation enthalpies by 0.05 eV per atom and volumes by 1.5% on average. Its competing phases and elements may have used one too. Put on one zero, their energies agreed within 0.13 meV per atom in nine of ten, but about one magnetic run in fifty ended in another state."}, "notes": ["A learned potential took the relaxation's first steps, and DFT finished it. No distortion of lower symmetry was looked for, except any that an order of spins or orbitals brings, so the crystal may be unstable against one.", "The hull is built from a list of measured and predicted phases of these elements, in the same method. Most of those were relaxed by a learned potential and then loosely by DFT, which in a few left the potential's cell as it was.", "In our tests the cohesive energies of 22 transition metals missed by 0.4 eV per atom on average, and a compound carries its elements' errors in proportion.", "The states at the Fermi level are averaged over about 0.1 eV.", "This is the lowest state found from six collinear starts."], "values": {"formation_energy_eV_per_atom": -0.361, "energy_above_hull_meV_per_atom": 18, "cohesive_energy_eV_per_atom": 3.32, "band_gap_eV": 0.0, "states_at_fermi_level_per_eV_per_atom": 0.59, "unenhanced_sommerfeld_coefficient_mJ_per_K2_per_mol_of_atoms": 1.38, "density_g_per_cm3": 7.03, "volume_Å3_per_atom": 14.12, "magnetic_order": "none", "dimensions_of_bonding": 3, "is_polar": false, "nearest_neighbours_Å": {"Zn–Zn": 2.46, "Ni–Zn": 2.47, "Sc–Ni": 2.84}, "neighbours": {"Sc": "6 Ni at 2.84 Å and 12 Zn at 3.18 Å", "Ni": "6 Zn at 2.47 Å, 3 Ni at 2.84 Å and 3 Sc at 2.84 Å", "Zn": "4 Zn at 2.46 Å, 4 Ni at 2.47 Å and 4 Sc at 3.18 Å [icosahedron]"}, "lowest_mixture_of_other_formulas": [{"formula": "Sc4Ni9Zn11", "space_group": "P1", "share_of_atoms": 0.8, "formation_energy_eV_per_atom": -0.379, "structure_is_from": "our own calculations"}, {"formula": "ScNiZn4", "space_group": "P-62m", "share_of_atoms": 0.2, "formation_energy_eV_per_atom": -0.341, "structure_is_from": "our own calculations"}], "energy_above_that_mixture_meV_per_atom": 11}, "structure": {"cell": {"a": 4.925, "c": 4.034}, "sites": [["Sc", "1a", 0, 0, 0], ["Ni", "2c", "1/3", "2/3", 0], ["Zn", "3g", 0.5, 0, 0.5]], "relaxed_in": "r²SCAN", "before_relaxation": {"source": "a calculated one from the Alexandria database", "space_group": "P6/mmm", "cell": {"a": 4.98, "c": 4.099}, "sites": [["Sc", "1a", 0, 0, 0], ["Ni", "2c", "1/3", "2/3", 0], ["Zn", "3g", 0.5, 0, 0.5]]}}, "notes_on_the_results": {"notes": ["The formation energy is relative to hcp Sc (ferromagnetic in r²SCAN, unlike the real metal; the moments lower it by about 40 meV per atom), ferromagnetic fcc Ni and hcp Zn.", "The crystal lies 18 meV per atom above another structure of this formula, one from our own calculations in space group Imm2. That structure has a formation energy of −0.379 eV per atom and 13.7 Å³ per atom, and is listed with 6 atoms in its primitive cell. On its own mesh of k-points, that structure's gap is zero in r²SCAN.", "The relaxed crystal is itself among the listed phases, one from Alexandria."]}, "run_times": {"relaxation_and_ground_state": ["The learned potential PET-OMat, first guess at the structure, which DFT may not use (6 atoms): 8 s on 4 vCPUs (AMD EPYC).", "r²SCAN single point, 14 runs: from 6 s (6 atoms, 490 k-points, light settings) to 57 s (12 atoms, 216 k-points, spin-polarised, light settings) on 4 vCPUs (AMD EPYC), summing to 4.0 min.", "r²SCAN relaxation (6 atoms, 576 k-points, 6 steps): 16 s on 4 vCPUs (AMD EPYC).", "r²SCAN single point with band energies (6 atoms, 640 k-points, bands at 209 k-points): 13 s on 4 vCPUs (AMD EPYC).", "Together these used 19 vCPU-minutes."]}}